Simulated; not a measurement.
{"sort": "cleavage of the last back bond", "process": "chemical etching, by neutral molecules or atoms in a vacuum, with no ions, light or solvent", "equation": "(*O)Si(CH₃)₃ + HF(g) + NH₃(g) → *OH + NH₃(g) + SiF(CH₃)₃(g)", "notation": "A star marks an atom that is bound to the rest of the solid, a dot a dangling bond, and (g) one molecule or atom in the gas.", "surface": "In place of one OH, a further Si atom with CH₃, CH₃ and CH₃ was bound to the surface through O.", "molecules": ["HF, hydrogen fluoride", "NH₃, ammonia"], "series": [{"what_changes": "the proton's relay", "here": "NH₃"}, {"what_changes": "the atom's end groups", "here": "(CH₃)₃"}], "method": {"slab": "The slab was cut from the bulk crystal, with two sheets of tetrahedra. Its lowest layers are held at the bulk's places, and their cut bonds are capped with H. Its top was annealed with the learned potential PET-MAD-S 1.6, and r²SCAN+rVV10 then chose among several forms. For this record DFT relaxed all but the 40 held atoms of the slab's 124 (Si₃₃C₃H₂₄O₆₄), in a periodic cell of 12.86 by 12.86 Å at 99° (1.63 nm²) that is 27.5 Å high. The cell's sides and the held atoms' places were set beforehand, with our DFT code, another plane-wave PAW code.", "dft": "Plane-wave PAW DFT in VASP 6.6.1, with a cutoff of 500 eV, the Γ point alone, Gaussian smearing of 0.01 eV and a dipole correction. Each gas is one molecule in a box, at the same cutoff. The PAW datasets are VASP's C_GW_new, F_GW_new, H_GW, N_GW_new, O_GW_new and Si, whose projectors are applied in real space on slabs. Structures were converged on r²SCAN+rVV10's own forces, to 0.03 eV/Å unless a doubt says otherwise, by our optimiser, in which a learned potential only chooses the next point. Each energy is then a single point from a fresh start, with its total moment held at a whole number. Where a closed shell on a slab had orbitals that polarise easily, or a narrow gap, a start with opposed moments was tried too, and a triplet if that won, if the gap was narrow or, in r²SCAN+rVV10, if one atom had filled and empty levels close together. A molecule with a small gap was tried at other total moments. Other methods began from r²SCAN+rVV10's moments, and on a slab kept an open shell's total. The lowest state is given, and that search can miss a lower one. The values in HSE06-D3(BJ), rev-vdW-DF2 and RPBE are such single points on r²SCAN+rVV10's structures, and not those methods' own minima or saddles. RPBE has no dispersion term, so can put a state that dispersion binds, as it does a large adsorbed molecule, far too high. Short launches in RPBE start each run, seed its spins, and print the charges of r²SCAN+rVV10's orbitals, which they then hold still. Their energies and forces, of which VASP can warn, aren't used. HSE06's exact exchange is on VASP's coarser grid (PRECFOCK = Fast), which by an estimate puts about 1% of such cases off by 0.02 to 0.05 eV, or over 10% of a small value.", "search": "Paths were searched with the potential PET-MAD (PET-MAD-S 1.6, learned from r²SCAN without spin), with D3(BJ) added. From 1 choice of reacting atoms it relaxed 179 poses with the bonds half made, tried to climb from 26 of them to saddles, and drove the bonds from 16 other starts, and found 5 paths, repeats included. 2 of the lowest paths were then tried in DFT. Each saddle has a negative curvature in DFT, and was followed down on both sides. A lower path, or another reaction altogether, may exist. Any barrier between the gas and the path's start wasn't searched for in DFT. Beside those counts, a second search from 40 new starts, with another learned potential, offered DFT no further path. The lowest product was also sought by a second search, from new starts. Adsorbed forms were then sought again, by 236 relaxations on PET-MAD, this time also keeping those in which a proton passes to a base. DFT relaxed 4 of the new forms. ", "clusters": "A value “on a cluster” is the slab's in HSE06-D3(BJ), plus the named method's less HSE06-D3(BJ)'s on C3H18FNO2Si2, which is cut from each structure around the reacting atoms, with H on its 4 cut bonds. A gas is its own cluster. Those runs are PySCF's, all-electron and scalar-relativistic (X2C), with density fitting and no counterpoise correction. The functionals are in x2c-TZVPPall with added diffuse functions, and the VV10 and rVV10 terms are evaluated on densities that were converged without them. CCSD(T) is on restricted Hartree–Fock orbitals in x2c-TZVPPall, with a frozen core, and without the empty natural orbitals that MP2 and HSE06 hardly fill. MP2 adds those orbitals and the step to x2c-QZVPPall with diffuse functions, without extrapolating. Whatever the cluster leaves out, such as most of a molecule's binding by dispersion, stays the hybrid's. In six steps of deposition, ωB97M-V's values on a cluster lay a mean 0.07 eV (6%) from its values on the whole slab in our DFT code, mostly binding more, and 0.19 eV (25%) for one adsorption.", "zero_point_terms": "They are harmonic, from the vibrations of 16 atoms at and around the reacting bonds, with all the others held. DFT's are from central differences of 0.03 Å, which soften the turning of an X–H, so that a free H₂'s or HF's reads up to about 200i cm⁻¹. None is given for a value whose free molecule isn't wholly among those atoms."}, "known_errors": ["Where 17 saddles from the same search were set against experiments, mostly for small molecules on silicon and metals, r²SCAN+rVV10's energy from the gas was off by 0.38 eV on average (70% of their mean size), and too low in 16. Against seven measured activation energies of eliminations from silanes, halodisilanes and germanes in the gas, r²SCAN+rVV10 with zero-point terms was off by 0.18 eV on average (8%), and missed our mark on the changes between like reactions (0.28 eV off, or about 100% of their mean size). On those molecules ωB97M-V (7%) and CCSD(T) (5%) met our marks. The highest step of one atom's removal didn't predict the measured activation energies of eight whole etches of Si and SiO₂, and missed our mark. Three of those, all by halogens or their atoms, had a stage for which no path to a stable product was found, and the other five were off by 0.8 eV on average (about 80%). These checks, and any counts of repeated searches, are from calculations in our DFT code, another code. The quickest 26 of 28 steps that were searched afresh in both codes had the same sort of outcome, though in one a search found only a part of the path. Their r²SCAN+rVV10 barriers and other energies differed by a mean 0.018 eV (under 2%), and by at most 0.05 eV but for two reaction energies (0.13 and 0.28 eV), whose searches probably found different products. The other 2 weren't compared.", "In a random 44 steps with a whole barrier, a harder search from another seed moved that by a mean 0.04 eV (3%), and lowered no highest saddle by over 0.05 eV, but in two it found only a barrier 0.3 or 0.5 eV (5 or 48%) higher. Of eight with a partial or stray path, it lowered one by 1.05 eV (75% of those barriers' mean). Of 11 with no barrier, it gave a saddle in one. ", "Energies are electronic ones, extrapolated to no smearing, with no zero-point, thermal or entropy terms and no spin–orbit coupling. They hold for this slab and coverage, and the slab's size wasn't varied for this case.", "A lower adsorbed form may still lie nearby. "], "doubts": ["Some of these results are doubtful; see the notes after them."], "reacting_bonds": {"mechanism_searched": "The reacting Si atom gains F, and the O atom from which it parts gains H. The proton goes by way of NH₃, which takes it and gives up one of its own.", "site_and_mechanism": "by a relay", "bonds_to_form": ["Si112–F125", "N127–H126", "O111–H128"], "bonds_to_break": ["F125–H126", "N127–H128", "Si112–O111"]}, "outcome": "One saddle was found on the path. The step's largest rise is from the adsorbed complex to the products apart. ", "values": [{"quantity": "barrier, for a later part of the step", "definition": "The energy of the saddle less that of the adsorbed complex. The path itself starts 0.04 eV above the latter, and no barrier between those two was calculated.", "eV": {"r²SCAN+rVV10": 1.07, "CCSD(T) on a cluster": 1.27, "HSE06-D3(BJ)": 1.17, "rev-vdW-DF2": 1.11, "RPBE": 1.37, "ωB97M-V on a cluster": 1.18}, "agreement": "The slab's 3 methods with dispersion span 0.10 eV, or 9% of r²SCAN+rVV10's value.", "zero_point_term_to_add_eV": {"r²SCAN+rVV10": 0.02}}, {"quantity": "saddle's energy from the gas, for a later part of the step", "definition": "The energy of the saddle less that of the reactants apart. It's negative where the saddle lies below the gas's level.", "eV": {"r²SCAN+rVV10": -0.57, "CCSD(T) on a cluster": -0.24, "HSE06-D3(BJ)": -0.36, "rev-vdW-DF2": -0.45, "RPBE": 0.53, "ωB97M-V on a cluster": -0.36}, "agreement": "The slab's 3 methods with dispersion agree on the sign, and span 0.21 eV, or 37% of r²SCAN+rVV10's value. RPBE, without dispersion, has the opposite sign to r²SCAN+rVV10.", "zero_point_term_to_add_eV": {"r²SCAN+rVV10": 0.22}}, {"quantity": "reverse barrier, for a part of the step", "definition": "The energy of the saddle less that of the path's end.", "eV": {"r²SCAN+rVV10": 0.78, "CCSD(T) on a cluster": 0.87, "HSE06-D3(BJ)": 0.86, "rev-vdW-DF2": 0.76, "RPBE": 1.24, "ωB97M-V on a cluster": 0.83}, "agreement": "The slab's 3 methods with dispersion span 0.10 eV, or 13% of r²SCAN+rVV10's value.", "zero_point_term_to_add_eV": {"r²SCAN+rVV10": 0.05}}, {"quantity": "largest rise", "definition": "Each method's own largest rise from one state to a later one, between the reactants and the products, among the states that it calculated. In r²SCAN+rVV10 it's from the adsorbed complex to the products apart.", "eV": {"r²SCAN+rVV10": 1.61, "CCSD(T) on a cluster": 1.6, "HSE06-D3(BJ)": 1.61, "rev-vdW-DF2": 1.58, "RPBE": 1.37, "ωB97M-V on a cluster": 1.59}, "agreement": "The slab's 3 methods with dispersion span 0.03 eV, or 2% of r²SCAN+rVV10's value."}, {"quantity": "adsorption energy", "definition": "The energy of the adsorbed complex less that of the reactants apart. It's negative where the gas binds, before it reacts. Only places near the reacting sites were searched.", "eV": {"r²SCAN+rVV10": -1.64, "CCSD(T) on a cluster": -1.51, "HSE06-D3(BJ)": -1.54, "rev-vdW-DF2": -1.56, "RPBE": -0.84, "ωB97M-V on a cluster": -1.55}, "agreement": "The slab's 3 methods with dispersion agree on the sign, and span 0.10 eV, or 6% of r²SCAN+rVV10's value. RPBE, without dispersion, has the same sign as r²SCAN+rVV10.", "zero_point_term_to_add_eV": {"r²SCAN+rVV10": 0.21}}, {"quantity": "reaction energy", "definition": "The energy of the products apart less that of the reactants apart. It's negative where the step releases energy. The surface after was relaxed from this path's end, and may not be in its lowest form.", "eV": {"r²SCAN+rVV10": -0.03, "CCSD(T) on a cluster": 0.09, "HSE06-D3(BJ)": 0.08, "rev-vdW-DF2": 0.02, "RPBE": -0.53, "ωB97M-V on a cluster": 0.05}, "agreement": "The slab's 3 methods with dispersion lie on both sides of zero, and span 0.11 eV. CCSD(T) on a cluster has the opposite sign to r²SCAN+rVV10. ωB97M-V on a cluster has the opposite sign to r²SCAN+rVV10."}, {"quantity": "reaction energy to the lowest product found", "definition": "The same equation's energy, to the lowest product of a separate search over sites and conformers, which a learned potential proposed and DFT relaxed. No path to that product is given. This case's series take this value. Its route or site: by a relay. In it O111 is bonded to H128 and Si81; H128 is bonded to O111.", "eV": {"r²SCAN+rVV10": -0.16, "HSE06-D3(BJ)": 0.0, "rev-vdW-DF2": -0.13, "RPBE": -0.52}, "agreement": "The slab's 3 methods with dispersion span 0.16 eV, or 100% of r²SCAN+rVV10's value. RPBE, without dispersion, has the same sign as r²SCAN+rVV10."}, {"quantity": "reaction energy before anything leaves", "definition": "The energy of the path's end less that of the reactants apart.", "eV": {"r²SCAN+rVV10": -1.35, "CCSD(T) on a cluster": -1.11, "HSE06-D3(BJ)": -1.22, "rev-vdW-DF2": -1.2, "RPBE": -0.71, "ωB97M-V on a cluster": -1.19}, "agreement": "The slab's 3 methods with dispersion agree on the sign, and span 0.15 eV, or 11% of r²SCAN+rVV10's value. RPBE, without dispersion, has the same sign as r²SCAN+rVV10.", "zero_point_term_to_add_eV": {"r²SCAN+rVV10": 0.17}}, {"quantity": "desorption energy of what leaves", "definition": "The energy of the products apart less that of the path's end. It includes the surface's relaxation afterwards, and no barrier to it was searched for.", "eV": {"r²SCAN+rVV10": 1.32, "CCSD(T) on a cluster": 1.19, "HSE06-D3(BJ)": 1.3, "rev-vdW-DF2": 1.22, "RPBE": 0.18, "ωB97M-V on a cluster": 1.23}, "agreement": "The slab's 3 methods with dispersion agree on the sign, and span 0.10 eV, or 8% of r²SCAN+rVV10's value. RPBE, without dispersion, has the same sign as r²SCAN+rVV10."}], "notes": ["No rate is given, since the barrier or the vibrations that were calculated don't support one."], "states": {"about": "All of these are r²SCAN+rVV10's, unless a key names another method. An atom's number is its place in the cell, and a bonded neighbour is any atom within about 1.3 times the sum of the covalent radii, which at a saddle can be a mere contact. Energies count from the surface before the step, with any arriving gas far away. An imaginary wavenumber is from DFT's curvature along a direction that the optimiser's model gave, so its size is roughly a lower limit. Stiff vibrations are the harmonic ones above 1300 cm⁻¹, of the atoms around the reacting bonds alone. A slab's gap and edges are those of the whole thin slab at its k-points, surface states and underside included, so they aren't the material's own. Where a molecule has no bound empty level, its LUMO is a state of its box. The dipole is the whole cell's, and is positive where its positive end is on top. Bader's charges are from VASP's smooth valence density, in basins that critic2 found, and in tests lay up to 0.23 e from those of our DFT code (about 6% of Si's, and 10% of H's). ", "in_order": [{"state": "the surface before the step", "is": "a minimum", "lengths_Å": {"Si112–O111": 1.67}, "stiff_vibrations_per_cm": [1443, 1449, 3016, 3095, 3104, 3627], "bonded_neighbours_Å": {"O111": "Si81 1.61, Si112 1.67", "Si112": "O111 1.67, C113 1.86, C117 1.86, C121 1.86"}, "bader_charges_e": {"O111": -1.64, "Si112": 2.9}, "gap_eV": {"r²SCAN+rVV10": 5.93, "HSE06-D3(BJ)": 6.76}, "band_edges_from_the_vacuum_eV": {"r²SCAN+rVV10": {"highest_filled": -7.3, "lowest_empty": -1.37}, "HSE06-D3(BJ)": {"highest_filled": -7.98, "lowest_empty": -1.21}}, "dipole_e_Å": 0.12, "angles_deg": {"Si112–O111–Si81": 137}}, {"state": "the first arriving gas", "is": "a molecule of HF", "lengths_Å": {"F125–H126": 0.92}, "stiff_vibrations_per_cm": [4055], "bonded_neighbours_Å": {"F125": "H126 0.92", "H126": "F125 0.92"}, "bader_charges_e": {"F125": -0.77, "H126": 0.77}, "homo_lumo_gap_eV": {"r²SCAN+rVV10": 9.72, "HSE06-D3(BJ)": 10.73}}, {"state": "the second arriving gas", "is": "a molecule of NH₃", "lengths_Å": {"N127–H128": 1.01}, "stiff_vibrations_per_cm": [1663, 1665, 3449, 3570, 3574], "bonded_neighbours_Å": {"N127": "H129 1.01, H128 1.01, H130 1.01", "H128": "N127 1.01"}, "bader_charges_e": {"N127": -1.23, "H128": 0.41}, "homo_lumo_gap_eV": {"r²SCAN+rVV10": 6.21, "HSE06-D3(BJ)": 6.75}}, {"state": "the adsorbed complex", "is": "a minimum off the path, the lowest that was found with the gas whole, which may lie at another site", "energy_eV": -1.64, "lengths_Å": {"N127–H126": 3.25, "F125–H126": 1.0, "N127–H128": 1.02, "N127–H102": 1.47, "H126–O98": 1.42}, "bonded_neighbours_Å": {"O98": "H102 1.09, Si74 1.62", "H102": "O98 1.09", "F125": "H126 1.00", "H126": "F125 1.00", "N127": "H129 1.01, H130 1.02, H128 1.02", "H128": "N127 1.02"}, "bader_charges_e": {"O98": -1.49, "H102": 0.64, "F125": -0.82, "H126": 0.76, "N127": -1.31, "H128": 0.5, "sum over the atoms from the gas": 0.07}, "gap_eV": {"r²SCAN+rVV10": 5.77, "HSE06-D3(BJ)": 6.59}, "dipole_e_Å": 0.23}, {"state": "the path's start", "is": "a minimum", "energy_eV": -1.6, "lengths_Å": {"Si112–F125": 3.64, "N127–H126": 1.01, "O111–H128": 1.8, "F125–H126": 3.17, "N127–H128": 1.04, "Si112–O111": 1.69}}, {"state": "the saddle", "is": "a saddle", "energy_eV": -0.57, "lengths_Å": {"Si112–F125": 1.77, "N127–H126": 1.01, "O111–H128": 1.51, "F125–H126": 3.05, "N127–H128": 1.09, "Si112–O111": 2.0}, "angles_deg": {"H126–F125–Si112": 85, "O111–Si112–F125": 78, "F125–H126–N127": 77, "H128–N127–H126": 111, "N127–H128–O111": 175, "Si112–O111–H128": 98}, "bonded_neighbours_Å": {"O111": "Si81 1.59, Si112 2.00", "Si112": "F125 1.77, C117 1.87, C121 1.91, C113 1.91, O111 2.00", "F125": "Si112 1.77", "H126": "N127 1.01", "N127": "H126 1.01, H130 1.03, H129 1.03, H128 1.09", "H128": "N127 1.09"}, "bader_charges_e": {"O111": -1.57, "Si112": 2.91, "F125": -0.87, "H126": 0.5, "N127": -1.37, "H128": 0.6}, "gap_eV": {"r²SCAN+rVV10": 4.56, "HSE06-D3(BJ)": 5.25}, "dipole_e_Å": 0.19}, {"state": "the path's end", "is": "a minimum", "energy_eV": -1.35, "lengths_Å": {"Si112–F125": 1.65, "N127–H126": 1.01, "O111–H128": 1.03, "F125–H126": 3.49, "N127–H128": 1.6, "Si112–O111": 3.44}, "bonded_neighbours_Å": {"O111": "H128 1.03, Si81 1.59", "Si112": "F125 1.65, C117 1.84, C121 1.85, C113 1.86", "F125": "Si112 1.65", "H126": "N127 1.01", "N127": "H126 1.01, H130 1.02, H129 1.02", "H128": "O111 1.03"}, "bader_charges_e": {"O111": -1.54, "Si112": 2.88, "F125": -0.86, "H126": 0.43, "N127": -1.34, "H128": 0.68}, "gap_eV": {"r²SCAN+rVV10": 5.98, "HSE06-D3(BJ)": 6.85}, "dipole_e_Å": 0.55}, {"state": "the surface after the step", "is": "a minimum", "lengths_Å": {"O111–H128": 0.96}, "stiff_vibrations_per_cm": [3697, 3791], "bonded_neighbours_Å": {"O111": "H128 0.96, Si81 1.62", "H128": "O111 0.96"}, "bader_charges_e": {"O111": -1.48, "H128": 0.68}, "gap_eV": {"r²SCAN+rVV10": 6.54, "HSE06-D3(BJ)": 7.54}, "band_edges_from_the_vacuum_eV": {"r²SCAN+rVV10": {"highest_filled": -7.91, "lowest_empty": -1.36}, "HSE06-D3(BJ)": {"highest_filled": -8.84, "lowest_empty": -1.29}}, "dipole_e_Å": 0.16}, {"state": "the first leaving gas", "is": "a molecule of NH₃", "lengths_Å": {"N127–H126": 1.01}, "stiff_vibrations_per_cm": [1665, 1665, 3452, 3573, 3575], "bonded_neighbours_Å": {"H126": "N127 1.01", "N127": "H129 1.01, H126 1.01, H130 1.01"}, "bader_charges_e": {"H126": 0.42, "N127": -1.24}, "homo_lumo_gap_eV": {"r²SCAN+rVV10": 6.2, "HSE06-D3(BJ)": 6.75}}, {"state": "the second leaving gas", "is": "a molecule of SiC₃H₉F", "lengths_Å": {"Si112–F125": 1.61}, "stiff_vibrations_per_cm": [1440, 1444, 3018, 3099, 3103], "bonded_neighbours_Å": {"Si112": "F125 1.61, C113 1.86, C117 1.86, C121 1.86", "F125": "Si112 1.61"}, "bader_charges_e": {"Si112": 2.92, "F125": -0.86}, "homo_lumo_gap_eV": {"r²SCAN+rVV10": 7.29, "HSE06-D3(BJ)": 7.62}}]}, "structures": {"about": "Positions in Å of the reacting groups and the atoms that hold them, with the vacuum along +z. The minima and saddles are r²SCAN+rVV10's. The slab is periodic in its plane, so two bonded atoms may be printed a cell apart."}, "notes_on_the_results": {"doubts": ["At the path's start F125–H126 parted already. No saddle was located for that, and one may lie higher.", "The equation doesn't show that, and the energies include it.", "Another proposed path, which might be lower, came to nothing in DFT. It reacted in another way first."]}, "run_times": ["relaxations with the learned potential PET-MAD and D3(BJ) (124 atoms): 180 s on 8 vCPUs (Intel Xeon).", "search for the step's paths with the learned potential PET-MAD and D3(BJ) (130 atoms): 10,053 s on 16 vCPUs (AMD EPYC).", "starts for a second search with the learned potential PET-MAD and D3(BJ) (130 atoms): 463 s on 8 vCPUs (AMD EPYC).", "searches for saddles and their ends with a learned potential, and not DFT (130 atoms): 111 s on one shared H100.", "search for the lowest product with the learned potential PET-MAD and D3(BJ), 2 runs (126 to 130 atoms): 515 to 579 s each on 16 vCPUs (AMD EPYC).", "first guesses at the step's saddles with the learned potential PET-MAD and D3(BJ) (126 atoms): 285 s on 16 vCPUs (Intel Xeon).", "relaxations with a learned potential, and not DFT (112 atoms): 46 s on one shared H100.", "checks of the proposed structures with the learned potential PET-MAD and D3(BJ) (126 atoms): 77 s on 8 vCPUs (AMD EPYC).", "search for adsorbed complexes with the learned potential PET-MAD and D3(BJ), 4 runs (130 atoms): 807 to 1,082 s each on 16 vCPUs (AMD EPYC, Intel Xeon).", "single points of a molecule or a capped cluster in HSE06-D3(BJ), ωB97M-V, r²SCAN+rVV10, in a triple-zeta basis, in PySCF, 9 runs (2 to 27 atoms): 7 to 211 s each on 8 vCPUs (AMD EPYC, Intel Xeon).", "CCSD(T) of a molecule or a capped cluster in a triple-zeta basis, with MP2 in a quadruple-zeta one, in PySCF, 4 runs (21 to 27 atoms): 300 to 1,838 s each on 16 vCPUs (AMD EPYC, Intel Xeon).", "CCSD(T) of a molecule or a capped cluster in a triple-zeta basis, with MP2 in a quadruple-zeta one, in PySCF, 5 runs (2 to 14 atoms): 6 to 75 s each on 8 vCPUs (AMD EPYC)."]}